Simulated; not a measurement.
{"formula": "RbGa2Bi2", "space_group": "I4/mmm", "property": "plasma frequency and Fermi velocity", "method": {"name": "r²SCAN+rVV10", "program": "The DFT code and BoltzTraP2 26.3.1", "known_error": "In our tests on 28 metals, its plasma frequencies missed the measured ones by 13% in the median and were mostly too high, most of all in the magnets Fe and FeSn, at 1.7 and 2.6 times the measured."}, "notes": ["BoltzTraP2 interpolated the bands from 338 irreducible k-points. The sums over the Fermi surface are at 300 K, without spin–orbit coupling. The plasma frequency is Drude's, unscreened. All electrons are taken to have one mean free path λ, which isn't calculated. Correlations that make electrons heavier are left out."], "values": {"plasma_frequency_eV": 3.74, "rms_fermi_velocity_1e5_m_per_s": 11.6, "resistivity_times_mean_free_path_1e-16_ohm_m2": 41.1, "lowest_plasma_frequency_eV": 0.8, "highest_plasma_frequency_eV": 4.54, "resistivity_times_mean_free_path_along_best_axis_1e-16_ohm_m2": 27.9, "resistivity_times_mean_free_path_along_worst_axis_1e-16_ohm_m2": 810}, "structure": {"cell": {"a": 4.682, "c": 14.971}, "sites": [["Rb", "2a", 0, 0, 0], ["Ga", "4d", 0, 0.5, 0.25], ["Bi", "4e", 0, 0, 0.3604]], "relaxed_in": "r²SCAN+rVV10", "starting_structure": "a calculated one from the Alexandria database"}, "ground_state": {"method": "r²SCAN+rVV10", "program": "dft", "energy_above_hull_meV_per_atom": 14, "magnetic_order": "none"}, "notes_on_the_results": {"notes": ["The plasma frequency is 4.54 eV in the ab plane and 0.80 along c, with a root mean square of 3.74. On their own k-mesh, these sums have 0.13 states per eV and atom at the Fermi level.", "The resistivity times λ is 27.9 × 10⁻¹⁶ Ω m² in the ab plane and 810 along c, with a harmonic mean of 41.1.", "The remaining notes are on the crystal's structure and ground state.", "Spin–orbit coupling takes the ground state's density of states at the Fermi level from 0.13 to 0.17 per eV per atom."]}, "run_times": {"this_property": ["r²SCAN+rVV10 single point with band energies, 2 runs (5 atoms, 288 k-points): 13 s (bands at 60 k-points) and 14 s (bands at 117 k-points) on 4 vCPUs (Intel Xeon).", "r²SCAN+rVV10 single point with band energies, 3 runs (5 atoms, 288 k-points): from 7 s to 9 s (both of those: bands at 320 k-points) on 16 vCPUs (Intel Xeon), summing to 25 s.", "BoltzTraP2, band interpolation and Boltzmann transport, 3 runs (5 atoms, 2 bands): from 6 s (60 irreducible k-points) to 6 s (338 irreducible k-points) on 4 vCPUs (Intel Xeon), summing to 18 s.", "Together these used 9.7 vCPU-minutes."]}}